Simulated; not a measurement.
{"material": "ZrO2 with Ge on 6.25% of the cation sites, as a (001) film at 0% biaxial strain", "series": ["Fluorite oxides with 2 Ge on cation sites, in a cell of 32 formula units, as a (001) film at 0% strain: the host changes", "ZrO2 with 2 X on cation sites, in a cell of 32 formula units, as a (001) film at 0% strain: the element X changes", "ZrO2 with n Ge on cation sites, in a cell of 32 formula units, as a (001) film at 0% strain: the number n changes", "ZrO2 with 2 Ge on cation sites, in a cell of 32 formula units, as a (001) film: the strain changes"], "method": "Plane-wave PAW DFT in our DFT code, with static nuclei, in a neutral periodic cell of 32 formula units, Zr30Ge2O64. Structures were searched with the learned potential PET-MAD, which also proposed the steps, and relaxed on r²SCAN+rVV10's forces at the k-point (¼, ¼, ¼). Values in r²SCAN, PBEsol and LDA are each relaxed again in that functional, on its own lattice, and HSE06's are single points on the r²SCAN+rVV10 structures. Energies, gaps and charges are taken on four k-points that include Γ, after a search for lower electronic states, which also tries spin in the main method, and in the others if the gap is narrow. A gap is between the last filled and the first empty level there, a defect's included. The smooth cutoff is centred at 570 eV, or 510 eV in HSE06. The film is a bulk cell with no surfaces, whose plane is held at this strain from the same composition's stress-free polar phase (positive is tensile). It can stretch and shear out of that plane. The polar phase's long axis is a, its polar and spacer layers alternate along b, and its polar axis is c. Space groups are those of the pure oxides. The starting state was tested for a plateau by relaxing its atoms further, towards 0.001 eV/Å, and then its cell if they moved, and any fall of over 0.5 meV per formula unit was kept. The reversed states and any minimum on a route weren't tested so. The cations are in one fixed quasi-random arrangement. Coordinations are Hoppe's effective ones, with their weighted bond lengths. The dopants' and vacancies' sites aren't searched again in the reversed state, so it can differ in energy. Uniform reversal is a climbing elastic band on which the rows of anions along c are held in step, as is the ions' net shift along a and b. The atoms are otherwise free. A barrier is its top over the starting state. That top wasn't tested for a second unstable direction, so a lower way may lie beside it. The polarisation is half the charge that a reversal moves along c, by Berry phases. Those phases, and the images' and the reversed state's energies, are at (¼, ¼, ¼). The steepest slope is the field along c at which the band's own path would run downhill throughout. Nothing is relaxed in a field, so it only estimates the intrinsic coercive field. Real films switch by nuclei and moving walls, at lower fields. The free path holds no atoms, and its barrier depends on the cell's size. It was searched with PET-MAD, on which its way between the saddles rests. The other methods have only the saddle that is highest in the main one.", "known_errors": ["The checks against measurements give mean differences, for r²SCAN+rVV10 unless another method is named. Our marks were set beforehand. A value's is in brackets, and changes between compositions or stresses have to be within 50% of their size, with 80% going the right way.", "The polarisation by the tetragonal route, against spontaneous ones inferred from Y-doped HfO2 films: 12% off on 3 values (mark 20%). This met our marks.", "That polarisation, against √3 times the remanent one of (111) HfO2 films with Ce, Y or Zr: 2.1 times as large on 5 values (mark 20%); the changes are 46% off; 2 of 2 go the right way. This missed our marks. A remanent value counts only the part of a film that is polar and switches.", "The steepest slope of a uniform reversal's energy against its polarisation, on the route where it's least, against the coercive fields along c of (111) HfO2 films with Ce, Y or Zr: 7.7 times as large on 5 values (mark 50%). This missed our marks. Films switch by nuclei and moving walls.", "Barriers have no measured values. Other dopants weren't checked, nor the effects of vacancies or strain.", "VASP's r²SCAN+rVV10 differs by 4% on 22 barriers (of 74 meV per formula unit on average).", "In undoped crystals, on 24 barriers (of 106 meV per formula unit on average), the differences from the RPA are 5% for r²SCAN+rVV10, 7% for r²SCAN, 5% for PBEsol, 9% for LDA and 12% for HSE06.", "The free path is searched twice, the second time harder, and the lower sound one is kept. ", "Our DFT code warns that the Berry phases' mesh is coarse, but 2×2×4 k-points changed 15 polarisations by 0.3% at most.", "Another quasi-random arrangement of the dopants changed 48 uniform barriers by 11% on average, and 37 meV per formula unit at most."], "starting_state": {"r²SCAN+rVV10": {"a_b_c_A": [5.296, 5.042, 5.069], "angles_deg": [90.7, 89.9, 90.0], "volume_per_cation_site_A3": 33.84, "by_element": {"Ge": {"coordination": 5.5, "bond_A": 1.917, "bader_charge_e": 2.52}, "Zr": {"coordination": 6.5, "bond_A": 2.135, "bader_charge_e": 2.69}, "O": {"coordination": 3.2, "bond_A": 2.115, "bader_charge_e": -1.34}}, "mean_anion_shifts_from_fluorite_A": {"tetragonal_along_a": 0.386, "polar_along_c": 0.233, "antipolar_along_c": 0.26}, "mean_stress_in_the_plane_GPa": 0.0}, "gap_eV": {"r²SCAN+rVV10": 4.3, "HSE06": 5.44}}, "uniform_reversal": {"by the tetragonal structure": {"motion": "The threefold oxygens go back through their fluorite sites, and the same layers end polar.", "barrier_meV_per_formula_unit": {"r²SCAN+rVV10": 21.7, "r²SCAN": 20.0, "PBEsol": 23.3, "LDA": 22.7, "HSE06": 18.6}, "polarisation_uC_per_cm2": {"r²SCAN+rVV10": 43.4, "r²SCAN": 40.6, "PBEsol": 45.0, "LDA": 47.8}, "steepest_slope_as_a_field_there_and_back_MV_per_cm": {"r²SCAN+rVV10": [8.4, 6.2], "r²SCAN": [7.4, 5.7], "PBEsol": [7.4, 6.1], "LDA": [9.7, 7.5]}, "reversed_state's_energy_meV_per_formula_unit": {"r²SCAN+rVV10": 10.5, "r²SCAN": 10.4, "PBEsol": 9.5, "LDA": 9.7}, "r²SCAN+rVV10": {"tetragonal_minimum": "yes", "note": "A structure on the way lies below both polar states, so they're only metastable against it.", "anions'_mean_travel_against_the_cations_A": 0.473, "effective_charge_of_an_anion_over_that_travel_e": -1.94, "images": {"charge_switched_uC_per_cm2": [0.0, 5.9, 11.9, 17.2, 26.4, 35.2, 43.1, 51.7, 60.9, 71.4, 76.0, 81.4, 86.9], "energy_meV_per_formula_unit": [0.0, 3.6, 9.3, 11.3, 5.2, -6.0, -11.2, -3.5, 12.5, 22.1, 20.1, 14.4, 10.5], "largest_force_left_eV_per_A": 0.03}}, "top": {"r²SCAN+rVV10": {"a_b_c_A": [5.296, 5.042, 5.08], "angles_deg": [89.6, 89.4, 90.0], "volume_per_cation_site_A3": 33.91, "by_element": {"Ge": {"coordination": 4.2, "bond_A": 1.837, "bader_charge_e": 2.49}, "Zr": {"coordination": 6.2, "bond_A": 2.125, "bader_charge_e": 2.69}, "O": {"coordination": 3.0, "bond_A": 2.097, "bader_charge_e": -1.34}}, "mean_anion_shifts_from_fluorite_A": {"tetragonal_along_a": 0.359, "polar_along_c": -0.151, "antipolar_along_c": -0.147}, "mean_stress_in_the_plane_GPa": -0.8}, "gap_eV": {"r²SCAN+rVV10": 4.48, "HSE06": 5.62}}}, "with the layers changing roles": {"motion": "The spacer layers turn polar as the polar ones turn into spacers. Halfway is the Pbcn structure, or the tetragonal one where the antipolar shift vanishes.", "barrier_meV_per_formula_unit": {"r²SCAN+rVV10": 15.8, "r²SCAN": 14.5, "PBEsol": 17.6, "HSE06": 14.9}, "polarisation_uC_per_cm2": {"r²SCAN+rVV10": 42.9, "r²SCAN": 40.1, "PBEsol": 44.5, "LDA": 47.2}, "steepest_slope_as_a_field_there_and_back_MV_per_cm": {"r²SCAN+rVV10": [5.3, 5.4], "r²SCAN": [4.8, 4.9], "PBEsol": [5.9, 5.6], "LDA": [5.6, 5.8]}, "reversed_state's_energy_meV_per_formula_unit": {"r²SCAN+rVV10": 0.0, "r²SCAN": 0.0, "PBEsol": 0.0, "LDA": 0.0}, "antipolar_shift_near_halfway_A": {"r²SCAN+rVV10": 0.02, "r²SCAN": 0.02, "PBEsol": 0.02, "LDA": 0.02}, "r²SCAN+rVV10": {"anions'_mean_travel_against_the_cations_A": 0.466, "effective_charge_of_an_anion_over_that_travel_e": -1.94, "images": {"charge_switched_uC_per_cm2": [0.0, 3.0, 5.7, 8.8, 12.0, 15.3, 18.5, 21.8, 25.4, 29.0, 32.7, 36.6, 39.9, 43.7, 47.8, 51.7, 55.6, 59.3, 63.0, 66.5, 69.9, 73.3, 76.6, 79.6, 82.7, 85.7], "energy_meV_per_formula_unit": [0.0, 1.1, 3.4, 6.9, 10.3, 13.4, 15.2, 15.9, 15.2, 12.9, 9.7, 6.1, 3.7, 3.2, 5.1, 8.6, 11.9, 14.6, 15.9, 15.6, 13.9, 11.0, 7.3, 3.9, 1.1, 0.0], "largest_force_left_eV_per_A": 0.08}}, "top": {"r²SCAN+rVV10": {"a_b_c_A": [5.296, 5.042, 5.074], "angles_deg": [90.6, 88.8, 90.0], "volume_per_cation_site_A3": 33.86, "by_element": {"Ge": {"coordination": 4.7, "bond_A": 1.867, "bader_charge_e": 2.51}, "Zr": {"coordination": 6.1, "bond_A": 2.124, "bader_charge_e": 2.69}, "O": {"coordination": 3.0, "bond_A": 2.1, "bader_charge_e": -1.34}}, "mean_anion_shifts_from_fluorite_A": {"tetragonal_along_a": 0.35, "polar_along_c": 0.11, "antipolar_along_c": 0.124}, "mean_stress_in_the_plane_GPa": -0.6}, "gap_eV": {"r²SCAN+rVV10": 4.55, "HSE06": 5.68}}}, "across the cation planes": {"motion": "The threefold oxygens go on through a plane of cations, by the Pbcm structure. That moves charge the opposite way to the other two routes.", "barrier_meV_per_formula_unit": {"r²SCAN+rVV10": 150.7, "r²SCAN": 171.5, "PBEsol": 149.4, "LDA": 138.4, "HSE06": 194.4}, "polarisation_uC_per_cm2": {"r²SCAN+rVV10": 77.2, "r²SCAN": 79.3, "PBEsol": 76.1, "LDA": 75.4}, "steepest_slope_as_a_field_there_and_back_MV_per_cm": {"r²SCAN+rVV10": [17.3, 17.3], "r²SCAN": [18.5, 18.5], "PBEsol": [17.2, 17.2], "LDA": [16.8, 16.8]}, "reversed_state's_energy_meV_per_formula_unit": {"r²SCAN+rVV10": 0.3, "r²SCAN": 0.3, "PBEsol": 0.4, "LDA": 0.4}, "r²SCAN+rVV10": {"anions'_mean_travel_against_the_cations_A": 0.801, "effective_charge_of_an_anion_over_that_travel_e": -2.03, "images": {"charge_switched_uC_per_cm2": [0.0, 9.0, 21.1, 37.1, 56.0, 77.0, 98.5, 117.6, 133.7, 145.5, 154.3], "energy_meV_per_formula_unit": [0.0, 9.3, 45.9, 95.4, 132.0, 150.8, 131.6, 94.7, 44.2, 9.1, 0.3], "largest_force_left_eV_per_A": 0.03}}, "top": {"r²SCAN+rVV10": {"a_b_c_A": [5.296, 5.042, 4.933], "volume_per_cation_site_A3": 32.93, "by_element": {"Ge": {"coordination": 5.7, "bond_A": 1.955, "bader_charge_e": 2.47}, "Zr": {"coordination": 6.3, "bond_A": 2.141, "bader_charge_e": 2.68}, "O": {"coordination": 3.1, "bond_A": 2.111, "bader_charge_e": -1.33}}, "mean_anion_shifts_from_fluorite_A": {"tetragonal_along_a": 0.367, "polar_along_c": 0.616, "antipolar_along_c": 0.616}, "mean_stress_in_the_plane_GPa": 3.8}, "gap_eV": {"r²SCAN+rVV10": 3.99, "HSE06": 5.08}}}}, "easiest_uniform_route": {"r²SCAN+rVV10": "with the layers changing roles", "r²SCAN": "with the layers changing roles", "PBEsol": "with the layers changing roles", "HSE06": "with the layers changing roles"}, "lowest_free_path_found": {"search": "PET-MAD relaxed 14 paths, towards 3 reversed states. The one that was kept, by its r²SCAN+rVV10 top, began as the route with the layers changing roles, taken as a moving front. It has 4 high summits in PET-MAD, of which r²SCAN+rVV10 refined 1.", "barrier_meV_per_formula_unit": {"r²SCAN+rVV10": 6.5, "r²SCAN": 6.0, "PBEsol": 9.4, "LDA": 7.4, "HSE06": 5.7}, "PET-MAD": {"deepest_well_on_the_way_under_both_polar_states_meV_per_formula_unit": 9}, "r²SCAN+rVV10": {"barrier_eV_per_cell": 0.21, "barrier_over_the_lowest_uniform_one": 0.41, "rows_of_oxygen_at_the_top": {"under a fifth of the way": 1, "on their way": 7, "over four fifths of the way": 8}}, "top": {"r²SCAN+rVV10": {"a_b_c_A": [5.296, 5.042, 5.08], "angles_deg": [90.5, 89.2, 90.0], "volume_per_cation_site_A3": 33.91, "by_element": {"Ge": {"coordination": 4.8, "bond_A": 1.851, "bader_charge_e": 2.52}, "Zr": {"coordination": 6.2, "bond_A": 2.128, "bader_charge_e": 2.69}, "O": {"coordination": 3.0, "bond_A": 2.099, "bader_charge_e": -1.34}}, "mean_anion_shifts_from_fluorite_A": {"tetragonal_along_a": 0.352, "polar_along_c": -0.128, "antipolar_along_c": 0.132}, "mean_stress_in_the_plane_GPa": 0.0}, "gap_eV": {"r²SCAN+rVV10": 4.49, "HSE06": 5.63}}}, "changes": {"from": "ZrO2 with Ge on 6.25% of the cation sites, stress-free", "the barrier to uniform reversal by the tetragonal structure, in meV per formula unit": {"r²SCAN+rVV10": 2.5, "r²SCAN": 2.7, "PBEsol": 2.5, "LDA": 0.7, "HSE06": 1.7, "methods_agree_on_the_sign": "too close to tell", "note": "The other case's record lists a doubt on this."}, "the barrier to uniform reversal with the layers changing roles, in meV per formula unit": {"r²SCAN+rVV10": 1.4, "PBEsol": 1.2, "HSE06": -0.2, "methods_agree_on_the_sign": "too close to tell among these, but there is no value in r²SCAN", "note": "The other case's record lists a doubt on this."}, "the barrier to uniform reversal across the cation planes, in meV per formula unit": {"r²SCAN+rVV10": 7.4, "r²SCAN": 10.7, "PBEsol": 6.2, "LDA": 3.5, "HSE06": 10.8, "methods_agree_on_the_sign": "yes"}, "the barrier on the lowest free path found, in meV per formula unit": {"r²SCAN+rVV10": 1.7, "r²SCAN": 1.4, "PBEsol": 1.7, "LDA": 1.9, "HSE06": 1.0, "methods_agree_on_the_sign": "too close to tell", "note": "The other case's record lists a doubt on this."}, "the polarisation that reverses by the tetragonal structure, in μC/cm²": {"r²SCAN+rVV10": -0.2, "r²SCAN": -0.1, "PBEsol": -0.3, "LDA": -0.2, "methods_agree_on_the_sign": "too close to tell"}, "the polarisation that reverses across the cation planes, in μC/cm²": {"r²SCAN+rVV10": 0.2, "r²SCAN": 0.3, "PBEsol": 0.3, "LDA": 0.2, "methods_agree_on_the_sign": "too close to tell"}}, "r²SCAN+rVV10_structure_at_the_top_with_the_layers_changing_roles": {"cell_A": [[10.592, 0.0, 0.0], [0.0, 10.084, 0.0], [0.215, -0.114, 10.145]], "fractional_positions": {"Ge": "0.0225 0.9855 0.0066; 0.2349 0.5050 0.2678", "Zr": "0.0103 0.0034 0.5073; 0.9932 0.2303 0.2440; 0.9862 0.2410 0.7611; 0.0156 0.4949 0.0099; 0.0039 0.4993 0.5093; 0.9930 0.7430 0.2590; 0.9907 0.7498 0.7626; 0.2442 0.0096 0.2589; 0.2375 0.0054 0.7618; 0.2614 0.2668 0.0269; 0.2578 0.2477 0.5087; 0.2348 0.5066 0.7545; 0.2634 0.7487 0.0126; 0.2544 0.7421 0.5009; 0.4998 0.0043 0.0122; 0.5057 0.0029 0.5068; 0.5064 0.2510 0.2642; 0.4834 0.2478 0.7585; 0.5104 0.5097 0.0091; 0.5106 0.4982 0.5095; 0.5022 0.7460 0.2601; 0.4835 0.7448 0.7514; 0.7455 0.9976 0.2514; 0.7334 0.0106 0.7545; 0.7481 0.2537 0.0032; 0.7637 0.2437 0.5030; 0.7503 0.5007 0.2540; 0.7423 0.5112 0.7555; 0.7516 0.7574 0.0054; 0.7584 0.7485 0.5091", "O": "0.1528 0.1306 0.1341; 0.1073 0.1379 0.3859; 0.1435 0.1369 0.6391; 0.0755 0.1104 0.8879; 0.0971 0.3771 0.1534; 0.1786 0.4017 0.4038; 0.0835 0.3895 0.6562; 0.1629 0.3814 0.9021; 0.1673 0.6186 0.1445; 0.1002 0.6318 0.3852; 0.1409 0.6363 0.6339; 0.1011 0.6314 0.8876; 0.0852 0.8833 0.1428; 0.1626 0.8874 0.3990; 0.0803 0.8939 0.6576; 0.1615 0.8853 0.9083; 0.4017 0.1419 0.1357; 0.3567 0.1105 0.3874; 0.3911 0.1144 0.6363; 0.3360 0.1257 0.8897; 0.3401 0.3987 0.1675; 0.4229 0.3475 0.4184; 0.3328 0.3602 0.6592; 0.4146 0.3637 0.9140; 0.4158 0.6500 0.1154; 0.3455 0.6073 0.3639; 0.3894 0.6155 0.6238; 0.3496 0.6179 0.8786; 0.3439 0.8838 0.1457; 0.4135 0.8512 0.4096; 0.3267 0.8565 0.6552; 0.4105 0.8664 0.8993; 0.6529 0.1295 0.1331; 0.6084 0.1265 0.3817; 0.6405 0.1384 0.6303; 0.5876 0.1387 0.8865; 0.5951 0.3863 0.1497; 0.6671 0.3820 0.4003; 0.5827 0.3953 0.6621; 0.6650 0.4006 0.9055; 0.6575 0.6278 0.1321; 0.6038 0.6251 0.3813; 0.6423 0.6356 0.6318; 0.5997 0.6434 0.8822; 0.5905 0.8881 0.1518; 0.6619 0.8839 0.4029; 0.5798 0.8927 0.6569; 0.6627 0.9024 0.9098; 0.9116 0.0867 0.1155; 0.8582 0.1129 0.3735; 0.8928 0.1178 0.6261; 0.8312 0.1411 0.8645; 0.8422 0.3432 0.1576; 0.9233 0.3538 0.4009; 0.8353 0.3653 0.6491; 0.9113 0.3706 0.9033; 0.9088 0.6007 0.1418; 0.8523 0.6133 0.3874; 0.8948 0.6203 0.6356; 0.8498 0.6315 0.8823; 0.8318 0.8382 0.1686; 0.9153 0.8588 0.4086; 0.8313 0.8607 0.6613; 0.9170 0.8772 0.9168"}}, "run_times": ["tighter r²SCAN+rVV10 relaxations of the phases in our DFT code, 6 runs (96 atoms): 52 to 201 s each on 8 vCPUs (AMD EPYC, Intel Xeon).", "one route's r²SCAN+rVV10 relaxations and elastic bands in our DFT code, with starts and steps from PET-MAD, 3 runs (96 atoms): 1,583 to 2,865 s each on 8 vCPUs (Intel Xeon).", "a search for paths with PET-MAD, and its r²SCAN+rVV10 saddles in our DFT code, 2 runs (96 atoms): 1,192 to 1,400 s each on 16 vCPUs (AMD EPYC, Intel Xeon).", "r²SCAN+rVV10 single points in our DFT code, with a search for lower electronic states and Bader charges (96 atoms): 1,221 s on 8 vCPUs (Intel Xeon).", "the phases, bands and saddle relaxed again in r²SCAN, in our DFT code, with steps from PET-MAD (96 atoms): 3,138 s on 8 vCPUs (Intel Xeon).", "tighter r²SCAN relaxations of the phases in our DFT code (96 atoms): 402 s on 8 vCPUs (Intel Xeon).", "r²SCAN single points in our DFT code, with a search for lower electronic states (96 atoms): 540 s on 8 vCPUs (Intel Xeon).", "the phases, bands and saddle relaxed again in PBEsol, in our DFT code, with steps from PET-MAD (96 atoms): 2,484 s on 8 vCPUs (Intel Xeon).", "tighter PBEsol relaxations of the phases in our DFT code (96 atoms): 363 s on 8 vCPUs (Intel Xeon).", "PBEsol single points in our DFT code, with a search for lower electronic states (96 atoms): 230 s on 8 vCPUs (Intel Xeon).", "the phases, bands and saddle relaxed again in LDA, in our DFT code, with steps from PET-MAD (96 atoms): 1,461 s on 8 vCPUs (Intel Xeon).", "tighter LDA relaxations of the phases in our DFT code (96 atoms): 159 s on 8 vCPUs (Intel Xeon).", "LDA single points in our DFT code, with a search for lower electronic states (96 atoms): 147 s on 8 vCPUs (Intel Xeon).", "HSE06 single points in our DFT code, with a search for lower electronic states (96 atoms): 1,737 s on 16 vCPUs (AMD EPYC).", "r²SCAN+rVV10 single points in our DFT code, with a search for lower electronic states and Berry phases (96 atoms): 2,385 s on 8 vCPUs (AMD EPYC).", "r²SCAN single points in our DFT code, with a search for lower electronic states and Berry phases (96 atoms): 3,550 s on 8 vCPUs (Intel Xeon).", "PBEsol single points in our DFT code, with a search for lower electronic states and Berry phases (96 atoms): 1,003 s on 8 vCPUs (Intel Xeon).", "LDA single points in our DFT code, with a search for lower electronic states and Berry phases (96 atoms): 466 s on 8 vCPUs (Intel Xeon)."]}